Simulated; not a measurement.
{"formula": "Sr2Zn5In", "space_group": "Cmcm", "property": "Bader charges", "method": {"name": "r²SCAN, with Bader's analysis of the density", "program": "our DFT code", "known_error": "In our tests on over 100 crystals, our DFT code's and VASP's mean charges of an element differed by 0.01 e in the median, and by about 0.3 e at most, in perchlorates, where our DFT code's match a calculation with all the electrons."}, "notes": ["Sites are numbered by element in the order of the structure's list, and are given only where an element's atoms differ by 0.05 e or more.", "A Bader charge is not an oxidation state: in a salt it's usually smaller, and in an alloy it also counts how the atoms share the space.", "Our own script averages the atoms' charges, and gives any maximum of the density on a bond between two like atoms of a non-metal or metalloid to those atoms.", "Electrons between the atoms, as in an electride, count as an atom's unless the density has a maximum there."], "values": {"mean_charges_e": {"Sr": 1.34, "Zn": -0.37, "In": -0.84}, "charges_of_unlike_sites_e": {"Zn1": -0.22, "Zn2": -0.38, "Zn3": -0.43}, "mean_basin_volumes_Å3": {"Sr": 19.7, "Zn": 21.2, "In": 35.4}}, "structure": {"cell": {"a": 4.541, "b": 16.991, "c": 9.377}, "sites": [["Sr", "4a", 0, 0, 0], ["Sr", "4c", 0, 0.2071, 0.25], ["Zn", "4c", 0, 0.397, 0.25], ["Zn", "8f", 0, 0.1818, 0.6113], ["Zn", "8f", 0, 0.3437, 0.5091], ["In", "4c", 0, 0.5609, 0.25]], "relaxed_in": "r²SCAN", "starting_structure": "a calculated one from the Alexandria database"}, "ground_state": {"method": "r²SCAN", "program": "our DFT code", "energy_above_hull_meV_per_atom": 56, "magnetic_order": "none"}, "run_times": {"this_property": ["Our DFT code, r²SCAN single point with Bader charges (16 atoms, 270 k-points): 22 s on 16 vCPUs (AMD EPYC)."]}}